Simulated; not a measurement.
{"formula": "Y2ScAgO", "space_group": "P4/mmm", "property": "relaxed structure and formation energy", "method": {"name": "r²SCAN", "program": "dft", "known_error": "On compounds other than oxides and halides in our tests, it missed measured formation enthalpies by 0.06 eV per atom and volumes by 1.6% on average. Its competing phases and elements may have used any of our builds. Put on one zero, their energies agreed within 0.13 meV per atom in nine of ten, but about one magnetic run in fifty ended in another state."}, "notes": ["A learned potential took the relaxation's first steps, and DFT finished it. No distortion of lower symmetry was looked for, except any that an order of spins or orbitals brings, so the crystal may be unstable against one.", "The hull is built from a list of measured and predicted phases of these elements, in the same method. Most of those were relaxed by a learned potential and then loosely by DFT, which in a few left the potential's cell as it was.", "In our tests the cohesive energies of 22 transition metals missed by 0.4 eV per atom on average, and a compound carries its elements' errors in proportion.", "The states at the Fermi level are averaged over about 0.1 eV.", "The formation energy is relative to hcp Y (ferromagnetic in r²SCAN, unlike the real metal; the moments lower that metal by about 40 meV per Y atom), hcp Sc (ferromagnetic in r²SCAN, unlike the real metal; the moments lower that metal by about 40 meV per Sc atom), fcc Ag and O₂ molecules.", "Our list of phases has no other structure of this formula, so none was compared."], "values": {"formation_energy_eV_per_atom": -1.365, "energy_above_hull_meV_per_atom": 76, "cohesive_energy_eV_per_atom": 4.96, "band_gap_eV": 0.0, "states_at_fermi_level_per_eV_per_atom": 0.83, "unenhanced_sommerfeld_coefficient_mJ_per_K2_per_mol_of_atoms": 1.95, "density_g_per_cm3": 5.79, "volume_Å3_per_atom": 19.89, "magnetic_order": "none", "dimensions_of_bonding": 3, "is_polar": false, "nearest_neighbours_Å": {"Sc–O": 2.15, "Y–O": 2.4, "Y–Ag": 3.23}, "neighbours": {"Y": "2 O at 2.40 Å (180° apart), 4 Sc at 3.23 Å, 4 Ag at 3.23 Å and 4 Y at 3.40 Å", "Sc": "2 O at 2.15 Å (180° apart), 8 Y at 3.23 Å and 4 Ag at 3.40 Å", "Ag": "8 Y at 3.23 Å and 4 Sc at 3.40 Å [cuboctahedron]", "O": "2 Sc at 2.15 Å (180° apart) and 4 Y at 2.40 Å [OSc₂Y₄ octahedron]"}, "lowest_mixture_of_other_formulas": [{"formula": "Y2Ag", "space_group": "Pnma", "share_of_atoms": 0.4, "formation_energy_eV_per_atom": -0.221, "structure_is_by_analogy": true}, {"formula": "Sc3AgO", "space_group": "I4/mcm", "share_of_atoms": 0.333, "formation_energy_eV_per_atom": -1.475, "structure_is_from": "OQMD"}, {"formula": "Y2O3", "space_group": "Ia-3", "share_of_atoms": 0.222, "formation_energy_eV_per_atom": -3.871, "structure_is_from": "the Materials Project"}, {"formula": "Y", "share_of_atoms": 0.044}], "energy_above_that_mixture_meV_per_atom": 76}, "structure": {"cell": {"a": 4.807, "c": 4.305}, "sites": [["Y", "2e", 0, 0.5, 0.5], ["Sc", "1a", 0, 0, 0], ["Ag", "1c", 0.5, 0.5, 0], ["O", "1b", 0, 0, 0.5]], "relaxed_in": "r²SCAN", "before_relaxation": {"source": "a calculated one from the Alexandria database", "space_group": "P4/mmm", "cell": {"a": 4.861, "c": 4.295}, "sites": [["Y", "2e", 0, 0.5, 0.5], ["Sc", "1a", 0, 0, 0], ["Ag", "1c", 0.5, 0.5, 0], ["O", "1b", 0, 0, 0.5]]}}, "notes_on_the_results": {"notes": ["No lower state came from starting with parallel or opposed spins. The first, coarse run had moments, which died in the relaxation."]}, "run_times": {"relaxation_and_ground_state": ["The learned potential PET-MAD, first guess at the structure, which DFT may not use (5 atoms): 11 s on 4 vCPUs (Intel Xeon).", "r²SCAN single point, 16 runs: from 6 s (5 atoms, 96 k-points, spin-polarised) to 23 s (10 atoms, 160 k-points, spin-polarised, light settings) on 4 vCPUs (AMD EPYC), summing to 3.1 min.", "r²SCAN single point (10 atoms, 192 k-points, spin-polarised, light settings): 10 s on 16 vCPUs (AMD EPYC).", "r²SCAN relaxation, 2 runs (5 atoms, 360 k-points, spin-polarised, 5 steps): 18 to 20 s each on 4 vCPUs (AMD EPYC).", "r²SCAN single point with band energies (5 atoms, 432 k-points, bands at 210 k-points): 14 s on 4 vCPUs (AMD EPYC).", "Together these used 19 vCPU-minutes."]}}